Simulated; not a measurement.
{"formula": "Ta3SeBr6Cl", "space_group": "P3m1", "property": "one free layer's structure and bands, and the energy to peel it off the crystal", "method": {"name": "r²SCAN+rVV10", "program": "dft", "known_error": "In our tests its exfoliation energies lay within the wide scatter of measurements for three crystals and 35% under the one measurement for a fourth, the gaps of 11 monolayers were on average a fifth narrower than tunnelling spectra give on a substrate (which itself narrows them), and the ionisation energies of three dichalcogenides were within 0.15 eV of the usual values on a substrate, so that with the narrow gaps their affinities came out 0.4 to 0.6 eV too large, while wide-gap BN's ionisation energy was 1.5 eV too small."}, "notes": ["A layer's two faces differ, and the crystal's layers all point one way, so the free layer's energy includes that of the field across it, which the crystal lacks.", "The layer is polar, so its ionisation energies and affinities are for its lower face and then its upper one, by the heights in its structure.", "The layer's values leave out spin–orbit coupling, which can narrow a gap by several tenths of an eV, and move its edges, where they have Ta states.", "The shortest contact between the crystal's layers is Se–Br.", "The layer was relaxed with about 14 Å of vacuum between its images, keeping its symmetry, and wasn't tested for distortions or unstable vibrations. Its cell is converged to about 0.3% by its stress, with any steps made between relaxations in fixed cells.", "The space group and the ground state are the bulk crystal's, as are the sizes of the errors in the later notes, though their warnings about the method hold for the layer too."], "caution": "Some of these results are doubtful; see the notes after them.", "structure": {"free_layer": {"layer_group_in_its_standard_setting": "p3m1", "cell": {"a": 7.043, "b": 7.043, "gamma": 120.0}, "columns": ["element", "x", "y", "height_Å"], "atoms": [["Ta", 0.1976, 0.3952, -0.088], ["Ta", 0.1976, 0.8024, -0.088], ["Ta", 0.6048, 0.8024, -0.088], ["Se", 0.3333, 0.6667, 1.811], ["Br", 0.5025, 0.0049, -1.811], ["Br", 0.5025, 0.4975, -1.811], ["Br", 0.9951, 0.4975, -1.811], ["Br", 0.3385, 0.1692, 1.323], ["Br", 0.8308, 0.1692, 1.323], ["Br", 0.8308, 0.6615, 1.323], ["Cl", 0.0, 0.0, -1.335]], "relaxed_in": "r²SCAN+rVV10"}, "bulk_crystal": {"cell": {"a": 7.043, "c": 6.476}, "sites": [["Ta", "3d", 0.1357, 0.8643, 0], ["Se", "1a", 0, 0, 0.2918], ["Br", "3d", 0.5018, 0.4982, 0.2216], ["Br", "3d", 0.83, 0.17, 0.7375], ["Cl", "1b", "1/3", "2/3", 0.8077]], "relaxed_in": "r²SCAN+rVV10", "starting_structure": "a calculated one, made by putting other elements into a structure from the Materials Project or the Crystallography Open Database and relaxing it with the learned potential PET-OMat"}}, "values": {"exfoliation_energy_meV_per_Å2": 16.3, "exfoliation_energy_meV_per_atom": 64, "layer_band_gap_eV": 1.02, "layer_gap_is_direct": true, "layer_valence_top_at": "M", "layer_conduction_bottom_at": "M", "layer_ionisation_energy_eV": [4.87, 5.62], "layer_electron_affinity_eV": [3.85, 4.59], "layer_step_in_vacuum_level_eV": 0.75, "layer_magnetic_order": "none", "layer_thickness_between_outermost_nuclei_Å": 3.62, "layer_strain_when_freed_percent": 0.0, "layer_spacing_in_the_crystal_Å": 6.48, "shortest_contact_between_layers_Å": 3.55}, "ground_state": {"method": "r²SCAN+rVV10", "program": "dft", "energy_above_hull_meV_per_atom": 10, "magnetic_order": "none"}, "notes_on_the_results": {"notes": ["Where the edges lie is less sure than the gap, since other valleys may come close.", "The layer's gap in HSE06 isn't given, since that is set up only for a layer with a gap of its own whose two faces' vacuum levels differ by under 0.5 eV.", "In the DFT code's r²SCAN+rVV10, with no dipole correction, the layer's gap is 1.04 eV with spin–orbit coupling and 1.03 eV without. Without the dipole correction, the field of the layer's images can move both these results, so neither can be set against the 1.02 eV that it has with that correction.", "The gap with spin–orbit coupling isn't given as a value, since its run lacks a dipole correction.", "The remaining notes are on the crystal's structure and ground state.", "At its size, the gap in r²SCAN+rVV10 is typically 20 to 40% too narrow, by our tests, and can be under half the real one."]}, "run_times": {"this_property": ["r²SCAN+rVV10 single point, 7 runs (11 atoms): from 10 s (9 k-points, cell with vacuum) to 35 s (150 k-points) on 4 vCPUs (Intel Xeon), summing to 2.4 min.", "r²SCAN+rVV10 single point, 3 runs (11 atoms, 150 k-points): 14 to 16 s each on 16 vCPUs (Intel Xeon), summing to 46 s.", "r²SCAN+rVV10 relaxation in a fixed cell (11 atoms, 25 k-points, cell with vacuum, 6 steps): 9 s on 16 vCPUs (Intel Xeon).", "r²SCAN+rVV10 single point with band energies, 4 runs (11 atoms, 16 k-points, cell with vacuum): from 25 s (bands at 10 k-points) to 30 s (bands at 14 k-points) on 4 vCPUs (Intel Xeon), summing to 1.8 min.", "r²SCAN+rVV10+SOC single point with band energies (11 atoms, 9 k-points, bands at 7 k-points, cell with vacuum): 20 s on 16 vCPUs (Intel Xeon).", "Together these used 37 vCPU-minutes."]}}